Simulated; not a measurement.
{"formula": "Sc2Zr", "space_group": "R32", "property": "electric field gradients and quadrupole couplings", "method": {"name": "r²SCAN", "program": "dft", "known_error": "In our tests on 74 crystals, none a known magnet or with a U, 83 quadrupole couplings lay typically 10% from the measured ones, but small ones can be far off, and in four salts with nearly degenerate d orbitals Fe's Mössbauer splittings were mostly 1.6 to 3 times too large."}, "notes": ["The gradients are for atoms at rest. Vzz is the tensor's principal value of largest size. A coupling is the size of eQVzz/h, for the isotope's tabulated quadrupole moment Q (Stone, IAEA, INDC(NDS)-0833, 2021). A site's number counts its element's sites in the structure's order.", "The gradients are those of the magnetic state, whose order, uneven filling of the orbitals or slight distortion can give a site a gradient or an asymmetry that the structure's symmetry forbids. Where it makes a site's atoms differ, the largest is given. An NQR line leaves out the hyperfine field of that order, which would split it."], "caution": "Some of these results are doubtful; see the notes after them.", "values": {"sites": {"Sc1": {"Vzz_1e21_V_per_m2": 2.84, "asymmetry": 0.0, "Vzz_axis": "along c", "isotope": "45Sc", "quadrupole_coupling_size_MHz": 15.1, "highest_NQR_line_MHz": 3.24}, "Sc2": {"Vzz_1e21_V_per_m2": 0.83, "asymmetry": 0.4, "Vzz_axis": "at 62° to its shortest bond (to Zr)", "isotope": "45Sc", "quadrupole_coupling_size_MHz": 4.39, "highest_NQR_line_MHz": 0.926}, "Zr": {"Vzz_1e21_V_per_m2": 5.87, "asymmetry": 0.0, "isotope": "91Zr", "quadrupole_coupling_size_MHz": 25.0, "highest_NQR_line_MHz": 7.49}}}, "structure": {"cell": {"a": 5.693, "c": 15.522}, "sites": [["Sc", "3a", 0, 0, 0], ["Sc", "9e", 0.6715, 0, 0.5], ["Zr", "6c", 0, 0, 0.3312]], "relaxed_in": "r²SCAN", "starting_structure": "a calculated one from the Alexandria database"}, "ground_state": {"method": "r²SCAN", "program": "dft", "energy_above_hull_meV_per_atom": 20, "magnetic_order": "ferrimagnetic"}, "notes_on_the_results": {"notes": ["At Zr, a coarser mesh of k-points may change the gradient by up to a quarter, or by 0.04 × 10²¹ V/m² where it is small.", "The remaining notes are on the crystal's structure and ground state.", "Another structure of this formula, one from the Materials Project in space group C2/m, lies 15 meV per atom below the crystal.", "DFT often gives a metal weak moments that the real one lacks, so this one's may not be real."]}, "run_times": {"this_property": ["r²SCAN single point with electric field gradients, 2 runs (6 atoms, spin-polarised): 75 s (11×11×11 k-mesh) and 94 s (15×15×15 k-mesh) on 16 vCPUs (Intel Xeon)."]}}